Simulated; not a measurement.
{"formula": "Mg3In2S6", "space_group": "R3", "property": "electronic permittivity and Born charges", "method": {"name": "HSE06 perturbation theory, with the ions held, on the structure from r²SCAN+rVV10", "program": "dft", "known_error": "In our tests of HSE06 on 19 crystals without moments, the electronic permittivity was typically 2% from the measured one, and at worst 35% too low."}, "notes": ["The indices and the reflectance, at normal incidence, hold well below the gap and above the vibrations, and the polarisability is by Clausius and Mossotti's relation.", "Tensors have x along a and y in the plane of a and b, and a Born tensor is that of the atom at its site's listed position, with a row for each direction of the field. An element's sites are numbered in the structure's order.", "The structure's stability wasn't tested in HSE06.", "The remaining notes are on the crystal's structure and ground state.", "The gap in r²SCAN+rVV10 is typically 20 to 30% too narrow, by our tests."], "caution": "Some of these results are doubtful; see the notes after them.", "structure": {"cell": {"a": 6.942, "c": 19.256}, "sites": [["Mg", "9b", 0.0017, 0.321, 0], ["In", "3a", 0, 0, 0.1631], ["In", "3a", 0, 0, 0.5002], ["S", "3a", 0, 0, 0.294], ["S", "3a", 0, 0, 0.6294], ["S", "3a", 0, 0, 0.9594], ["S", "9b", 0.0149, 0.3456, 0.4613]], "relaxed_in": "r²SCAN+rVV10", "starting_structure": "a calculated one, made by putting other elements into a structure from the Materials Project or the Crystallography Open Database and relaxing it with the learned potential PET-OMat"}, "values": {"electronic_permittivity": 4.39, "refractive_index": 2.09, "principal_refractive_indices": [2.094, 2.094, 2.094], "birefringence": 0.0, "reflectance_below_the_gap": 0.125, "electronic_polarisability_Å3_per_formula_unit": 33.9, "electronic_permittivity_tensor": [[4.39, 0, 0], [0, 4.39, 0], [0, 0, 4.38]], "born_charges_e": [{"site": "Mg", "mean": 1.92, "tensor": [[1.85, -0.03, 0.28], [-0.04, 1.86, -0.02], [0.15, -0.26, 2.04]]}, {"site": "In1", "mean": 2.8, "tensor": [[2.79, 0.55, 0], [-0.55, 2.79, 0], [0, 0, 2.82]]}, {"site": "In2", "mean": 2.74, "tensor": [[2.78, -0.56, 0], [0.56, 2.78, 0], [0, 0, 2.67]]}, {"site": "S1", "mean": -1.96, "tensor": [[-1.76, -0.01, 0], [0.01, -1.76, 0], [0, 0, -2.36]]}, {"site": "S2", "mean": -1.93, "tensor": [[-1.81, 0.04, 0], [-0.04, -1.81, 0], [0, 0, -2.17]]}, {"site": "S3", "mean": -1.82, "tensor": [[-2.0, -0.07, 0], [0.07, -2.0, 0], [0, 0, -1.46]]}, {"site": "S4", "mean": -1.87, "tensor": [[-2.2, 0.6, 0.13], [0.59, -1.52, 0.34], [0.13, 0.23, -1.88]]}]}, "ground_state": {"method": "r²SCAN+rVV10", "program": "dft", "energy_above_hull_meV_per_atom": 78, "magnetic_order": "none"}, "notes_on_the_results": {"notes": ["Those differ slightly, which adds to the error of any difference between the runs, and can by itself fail a check.", "The field's k-mesh was a little too coarse. So HSE06's response is corrected by two thirds of the change that r²SCAN shows from that mesh to a converged one, since HSE06's electronic permittivity changed by about that share in our tests. Uncorrected, the mean electronic permittivity is 4.30."]}, "run_times": {"this_property": ["HSE06 single point (11 atoms, 16 k-points): 5 s on 16 vCPUs (AMD EPYC).", "HSE06 DFPT permittivity and Born charges with their ground state (11 atoms, 16 k-points): 6.2 min on 16 vCPUs (Intel Xeon).", "r²SCAN DFPT permittivity and Born charges with their ground state (11 atoms, 16 k-points): 65 s on 4 vCPUs (AMD EPYC).", "r²SCAN DFPT permittivity and Born charges with their ground state (11 atoms, 4×4×4 k-mesh, further k-points of its own for the field's response): 25 s on 16 vCPUs (AMD EPYC).", "Together these used 1.9 vCPU-hours."]}}